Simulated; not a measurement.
{"formula": "Ca2MgCu6", "space_group": "P-3m1", "property": "relaxed structure and formation energy", "method": {"name": "r²SCAN", "program": "dft", "known_error": "On alloys and other crystals with few anions or none in our tests, it missed measured formation enthalpies by 0.05 eV per atom and volumes by 1.5% on average. Its competing phases and elements may have used any of our builds. Put on one zero, their energies agreed within 0.13 meV per atom in nine of ten, but about one magnetic run in fifty ended in another state."}, "notes": ["A learned potential took the relaxation's first steps, and DFT finished it. No distortion of lower symmetry was looked for, except any that an order of spins or orbitals brings, so the crystal may be unstable against one.", "The hull is built from a list of measured and predicted phases of these elements, in the same method. Most of those were relaxed by a learned potential and then loosely by DFT, which in a few left the potential's cell as it was.", "In our tests the cohesive energies of 22 transition metals missed by 0.4 eV per atom on average, and a compound carries its elements' errors in proportion.", "The states at the Fermi level are averaged over about 0.1 eV.", "The formation energy is relative to fcc Ca, hcp Mg and fcc Cu.", "Our list of phases has no other structure of this formula, so none was compared."], "values": {"formation_energy_eV_per_atom": -0.002, "energy_above_hull_meV_per_atom": 116, "cohesive_energy_eV_per_atom": 3.25, "band_gap_eV": 0.0, "states_at_fermi_level_per_eV_per_atom": 0.47, "unenhanced_sommerfeld_coefficient_mJ_per_K2_per_mol_of_atoms": 1.12, "density_g_per_cm3": 5.22, "volume_Å3_per_atom": 17.16, "magnetic_order": "none", "dimensions_of_bonding": 3, "is_polar": false, "nearest_neighbours_Å": {"Cu–Cu": 2.44, "Mg–Cu": 2.7, "Ca–Cu": 3.04}, "neighbours": {"Ca": "12 Cu (6 at 3.04, 3 at 3.10 and 3 at 3.21 Å), 3 Mg at 3.37 Å and 3 Ca at 3.69 Å", "Mg": "6 Cu at 2.70 Å and 6 Ca at 3.37 Å [icosahedron]", "Cu": "4 Cu (2 at 2.44 and 2 at 2.48 Å), 1 Mg at 2.70 Å and 4 Ca (2 at 3.04, 1 at 3.10 and 1 at 3.21 Å) [2 more Cu at 3.15 Å]"}, "lowest_mixture_of_other_formulas": [{"formula": "CaMg2Cu9", "space_group": "P6_3/mmc", "share_of_atoms": 0.667, "formation_energy_eV_per_atom": -0.123, "structure_is_from": "OQMD"}, {"formula": "CaCu", "space_group": "P2_1/m", "share_of_atoms": 0.333, "formation_energy_eV_per_atom": -0.108, "structure_is_from": "the Materials Project"}], "energy_above_that_mixture_meV_per_atom": 116}, "structure": {"cell": {"a": 5.631, "c": 5.623}, "sites": [["Ca", "2d", "1/3", "2/3", 0.1557], ["Mg", "1a", 0, 0, 0], ["Cu", "6i", 0.1865, 0.8135, 0.6452]], "relaxed_in": "r²SCAN", "before_relaxation": {"source": "a calculated one from the Alexandria database", "space_group": "P-3m1", "cell": {"a": 5.656, "c": 5.714}, "sites": [["Ca", "2d", "1/3", "2/3", 0.1576], ["Mg", "1a", 0, 0, 0], ["Cu", "6i", 0.1842, 0.8158, 0.6488]]}}, "notes_on_the_results": {"notes": ["No lower state came from starting with parallel spins."]}, "run_times": {"relaxation_and_ground_state": ["The learned potential PET-MAD, first guess at the structure, which DFT may not use (9 atoms): 12 s on 4 vCPUs (Intel Xeon).", "r²SCAN single point, 5 runs (9 atoms): from 11 s (336 k-points, light settings) to 22 s (675 k-points) on 4 vCPUs (Intel Xeon), summing to 86 s.", "r²SCAN relaxation (9 atoms, 336 k-points, 6 steps): 15 s on 16 vCPUs (Intel Xeon).", "r²SCAN single point with band energies (9 atoms, 336 k-points, bands at 162 k-points): 13 s on 16 vCPUs (Intel Xeon).", "Together these used 14 vCPU-minutes."]}}